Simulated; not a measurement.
{"formula": "Mn2CoNi2PtAl2", "space_group": "P-4m2", "property": "plasma frequency and Fermi velocity", "method": {"name": "r²SCAN", "program": "The DFT code and BoltzTraP2 26.3.1", "known_error": "In our tests on 28 metals, its plasma frequencies missed the measured ones by 13% in the median and were mostly too high, most of all in the magnets Fe and FeSn, at 1.7 and 2.6 times the measured."}, "notes": ["BoltzTraP2 interpolated the bands from 1224 irreducible k-points. The sums over the Fermi surface are at 300 K, without spin–orbit coupling. The plasma frequency is Drude's, unscreened. All electrons are taken to have one mean free path λ, which isn't calculated. Correlations that make electrons heavier are left out.", "These are the figures of the magnetic order that is given, and can change much with that order.", "The remaining notes are on the crystal's structure and ground state.", "r²SCAN puts the magnetic metals Cr, Fe and Co too low in energy beside many of their compounds, so one that has been made can seem unstable, most of all where that element is among its competing phases.", "r²SCAN can give a metal moments that are too large, or that the real one lacks, and can choose the wrong order."], "values": {"plasma_frequency_eV": 5.7, "rms_fermi_velocity_1e5_m_per_s": 7.81, "resistivity_times_mean_free_path_1e-16_ohm_m2": 12.6, "lowest_plasma_frequency_eV": 5.47, "highest_plasma_frequency_eV": 6.14, "resistivity_times_mean_free_path_along_best_axis_1e-16_ohm_m2": 9.82, "resistivity_times_mean_free_path_along_worst_axis_1e-16_ohm_m2": 14.8, "spin_polarisation_of_current_percent": 73}, "structure": {"cell": {"a": 4.088, "c": 6.059}, "sites": [["Mn", "2g", 0, 0.5, 0.2332], ["Co", "1a", 0, 0, 0], ["Ni", "1b", 0.5, 0.5, 0], ["Ni", "1d", 0, 0, 0.5], ["Pt", "1c", 0.5, 0.5, 0.5], ["Al", "2g", 0, 0.5, 0.7611]], "relaxed_in": "r²SCAN", "starting_structure": "a calculated one from the Open Quantum Materials Database"}, "ground_state": {"method": "r²SCAN", "program": "dft", "energy_above_hull_meV_per_atom": 6, "magnetic_order": "ferromagnetic"}, "notes_on_the_results": {"notes": ["The plasma frequency is 5.47 eV in the ab plane and 6.14 along c, with a root mean square of 5.70.", "The resistivity times λ is 14.8 × 10⁻¹⁶ Ω m² in the ab plane and 9.82 along c, with a harmonic mean of 12.6.", "The mean plasma frequency is 5.30 eV for the majority spin and 2.11 eV for the minority spin, which add in squares. In these sums the two spins have 0.16 and 0.09 states per eV and atom, with root-mean-square velocities of 9.13 and 4.76 × 10⁵ m/s. With one relaxation time, the current's spin polarisation is 73%, in favour of the majority spin."]}, "run_times": {"this_property": ["r²SCAN single point with band energies, 9 runs (8 atoms, 864 k-points, spin-polarised): from 11 s (bands at 84 k-points) to 31 s (bands at 320 k-points) on 16 vCPUs (AMD EPYC), summing to 3.4 min.", "BoltzTraP2, band interpolation and Boltzmann transport, 4 runs (8 atoms, 11 bands): from 17 s (84 irreducible k-points) to 27 s (1,224 irreducible k-points) on 4 vCPUs (AMD EPYC), summing to 81 s.", "Together these used 60 vCPU-minutes."]}}